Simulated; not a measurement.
{"formula": "KReH2Cl8", "space_group": "P-1", "property": "orbital make-up of the electronic states", "method": {"name": "r²SCAN+rVV10, with Löwdin's projections of the states", "program": "our DFT code", "known_error": "In our tests on 61 crystals, our DFT code and VASP agreed within 0.05 eV on a centre and 1 point on a share nine times in ten, but another choice of orbitals often changes a share by 10 to 60% of itself, and typically moves a centre by 0.1 eV, or by 0.3 for an early metal's d and 0.7 for a metal's p."}, "notes": ["Our DFT code projects the states on free atoms' orbitals, made orthogonal by Löwdin's method, and our own script averages over energy, so counts and shares are approximate.", "A shell's centre is the mean energy of the middle 80% of its filled states, over all its element's atoms, and its marks are the means around their 10% and 90% points. Its count includes its share of the bonds, so a formally empty shell has one too.", "Energies are from the valence-band top, and states are counted down to −12 eV, or −17 for K 3p and Cl 3p. A shell may have gaps between its marks, so its centre is a mean and needn't be a level. Weight in a distant band can pull a mark far out, and the centre too.", "The shares of the highest filled and the lowest empty state are means over any states that are degenerate with them. Those within 0.3 eV can differ, since a flatter band nearby can outweigh that state.", "The rest of the states lies in shells that aren't named, such as most elements' outer s, or in no orbital, as between the atoms. Most metals' empty p shells aren't projected on, so their neighbours' counts and shares take in part of that weight.", "These states are calculated without spin–orbit coupling, which would split Re 5d.", "The remaining notes are on the crystal's structure and ground state.", "Without a U, the gap in r²SCAN+rVV10 of a compound with moments on an open d shell can be several times too narrow.", "The magnetic orders were compared without spin–orbit coupling, which is strong on Re, and can change which is lowest.", "r²SCAN+rVV10 can choose the wrong magnetic order, or give one to a crystal that really has none."], "caution": "The crystal's structure or ground state is in some doubt; see the notes after the results.", "values": {"filled_shells": {"K 3p": {"electrons_per_atom": 6.0, "centre_eV": -12.62, "lower_mark_eV": -12.6, "upper_mark_eV": -12.6}, "Re 5d": {"electrons_per_atom": 4.8, "centre_eV": -3.77, "lower_mark_eV": -5.2, "upper_mark_eV": -0.1}, "H 1s": {"electrons_per_atom": 0.4, "centre_eV": -5.99, "lower_mark_eV": -6.1, "upper_mark_eV": -5.0}, "Cl 3p": {"electrons_per_atom": 5.3, "centre_eV": -2.72, "lower_mark_eV": -5.3, "upper_mark_eV": -1.3}}, "shares_within_0.3_eV_of_the_valence_band_top_percent": {"Re 5d": 49, "Cl 3p": 49, "the rest": 2}, "shares_within_0.3_eV_of_the_conduction_band_bottom_percent": {"Re 5d": 52, "Cl 3p": 46, "the rest": 2}, "shares_of_the_highest_filled_state_percent": {"Cl 3p": 52, "Re 5d": 47, "the rest": 1}, "shares_of_the_lowest_empty_state_percent": {"Re 5d": 54, "Cl 3p": 44, "the rest": 2}}, "structure": {"cell": {"a": 5.95, "b": 6.304, "c": 7.741, "alpha": 72.89, "beta": 80.59, "gamma": 82.08}, "sites": [["K", "1a", 0, 0, 0], ["Re", "1g", 0, 0.5, 0.5], ["H", "2i", 0.3861, 0.1699, 0.2823], ["Cl", "2i", 0.3221, 0.6581, 0.3385], ["Cl", "2i", 0.2057, 0.1444, 0.5566], ["Cl", "2i", 0.0999, 0.5384, 0.7643], ["Cl", "2i", 0.4508, 0.2125, 0.1069]], "relaxed_in": "r²SCAN+rVV10", "starting_structure": "a calculated one from the Alexandria database"}, "ground_state": {"method": "r²SCAN+rVV10", "program": "our DFT code", "energy_above_hull_meV_per_atom": 10, "magnetic_order": "antiferromagnetic", "kind_of_order_is_decided_in_this_method": false}, "notes_on_the_results": {"notes": ["The highest energy at which K 3p holds most of the states is −12.54 eV, and the next band begins 6.30 eV above that.", "The remaining notes are on the crystal's structure and ground state.", "The crystal's relaxation moved far from the starting structure.", "The crystal's strongest bonds, judged by their lengths, formed chains before its relaxation, and now form a three-dimensional network.", "The magnetic order is undecided, since the lowest states are too close to rank with confidence.", "The gap depends on the order: in r²SCAN+rVV10 and on the same k-points, another state, with a net moment of 2.0 μB per formula unit, has a gap that is 0.13 eV narrower."]}, "run_times": {"this_property": ["Our DFT code, r²SCAN+rVV10 single point with density of states (24 atoms, 60 k-points, 400-point k-mesh for the density of states, spin-polarised): 2.7 min on 16 vCPUs (Intel Xeon)."]}}